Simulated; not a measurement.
{"material": "amorphous Al₅₀Si₅₀ oxide", "family": "amorphous high-κ oxides", "design": {"base": "Al", "second": "Si", "second_percent": 50, "third": null, "third_percent": 0, "fourth": null, "fourth_percent": 0, "nitrogen": 0}, "nominal_atomic_percent": {"Al": 18.18, "O": 63.64, "Si": 18.18}, "method": "One cell of this glass, which learned potentials quenched from the melt and DFT then relaxed. One cell's values scatter about the glass's. Springs kept the hot anions from pairing. So fast a quench leaves more disorder than a real glass has, and the composition may really crystallise or unmix. VASP then calculated the cells in r²SCAN+rVV10 at one k-point, without spin. A cell counts as relaxed if no force is over 0.15 eV/Å. A learned potential proposes how the ions follow a strain or a field, and directions in which it slides are pinned. That can leave one cell's modulus a fifth too high. The moduli are Voigt's averages, an upper bound. Neighbours are counted within 1.32 times the cation's usual distance to its three nearest anions, and their means are over the cations. The mean bond length averages each kind of bond's median. The formation energy is from the elements' crystals and molecules, whose runs had their own cutoff and k-meshes, with no correction. The electrons' responses are plain r²SCAN's. The spectrum is of independent electrons on a finer mesh, with the empty bands raised by HSE06's shift. Tauc's line is fitted where α is 30,000 to 200,000 per cm, and no gap is given where it ends well below the cells' lowest transitions. The index is at 633 nm, from ε∞ in a finite field, with that spectrum's dispersion.", "check_against_measurements": {"summary": "Against measurements on dense films and bulk glasses of oxides and oxynitrides, this method's mean error, and its root-mean-square error in a change, were: density 1% low and 5% (45 cases); Young's modulus 18% low and 21% (29 cases); index 1% high and 3% (34 cases); dielectric constant κ 3% low and 37% (76 cases); Tauc gap 13% low and 23% (31 cases, and 1 with no value). Over amorphous materials of all sorts, they were 1% high and 2% for 50 bond lengths, and 1% high and 13% for 53 coordination numbers. No formation energy or thermal conductivity was compared.", "properties": {"density": {"bar": "met", "least_change_taken_as_resolved": "12%"}, "Young's modulus": {"bar": "missed, with an error in a change of 21% (23% among films), against a bar of 11% and 64% for predicting no change", "least_change_taken_as_resolved": "26%"}, "refractive index": {"bar": "missed, with an error in a change of 4.1% among films, against a bar of 3.5% and 19% for predicting no change", "least_change_taken_as_resolved": "7%"}, "dielectric constant κ": {"bar": "missed, with an error in a change of 37% (45% among films), against a bar of 15% and 90% for predicting no change", "least_change_taken_as_resolved": "57%"}, "Tauc gap": {"bar": "missed, with an error in a change of 23%, against a bar of 9% and 39% for predicting no change", "least_change_taken_as_resolved": "26%"}, "mean bond length": {"bar": "missed, with an error in a change of 2.7% among films, against a bar of 2% and 22% for predicting no change", "least_change_taken_as_resolved": "4%"}, "mean coordination number": {"bar": "missed, with an error in a change of 13% (15% among films), against a bar of 10% and 69% for predicting no change", "least_change_taken_as_resolved": "17%"}}}, "atoms_in_the_cell": {"Al": 18, "O": 63, "Si": 18}, "density_g_per_cm3": 2.639, "youngs_modulus_gpa": 80.181, "mean_coordination": 4.222, "mean_bond_length_angstrom": 1.716, "formation_energy_ev_per_atom": -3.047, "static_dielectric_constant": 6.258, "refractive_index": 1.563, "tauc_gap_ev": 6.249, "bulk_modulus_gpa": 58.824, "shear_modulus_gpa": 31.498, "electronic_dielectric_constant": 2.414, "hse06_gap_between_levels_at_gamma_ev": 5.564, "failures": [], "structure_from_the_learned_potential": {"cubic_cell_side_angstrom": 10.941, "positions_angstrom": {"Al": [[3.61, 10.602, 9.748], [4.493, 10.923, 6.508], [5.791, 1.707, 9.252], [7.188, 7.29, 7.914], [7.0, 2.323, 1.797], [8.214, 10.8, 3.341], [2.406, 3.673, 6.576], [9.405, 3.95, 2.636], [6.389, 10.645, 0.197], [9.692, 10.934, 0.376], [5.145, 5.908, 10.481], [4.103, 4.114, 2.337], [5.157, 1.281, 3.354], [2.657, 8.64, 7.952], [8.851, 6.059, 6.283], [7.399, 9.108, 5.414], [2.479, 1.986, 9.273], [1.396, 1.228, 6.159]], "O": [[9.321, 0.038, 2.085], [8.437, 10.648, 5.242], [8.162, 10.489, 10.547], [6.802, 0.813, 2.866], [8.883, 2.15, 5.975], [3.854, 5.602, 9.339], [6.6, 3.324, 5.758], [3.686, 10.197, 7.973], [10.818, 0.451, 6.384], [4.086, 3.541, 6.271], [4.535, 10.031, 0.269], [10.647, 4.122, 0.222], [1.919, 9.432, 3.534], [9.962, 1.613, 10.699], [4.688, 8.331, 2.745], [7.553, 9.124, 3.659], [4.158, 4.648, 0.62], [3.367, 8.245, 6.374], [8.878, 8.076, 1.705], [6.768, 5.582, 10.016], [2.359, 9.148, 9.724], [1.895, 0.509, 10.013], [5.45, 7.198, 4.961], [5.062, 1.296, 5.099], [5.331, 1.391, 7.391], [10.884, 3.203, 3.094], [2.77, 8.222, 1.263], [10.3, 6.71, 0.162], [8.738, 4.731, 5.235], [7.843, 5.595, 7.785], [1.746, 5.745, 0.073], [2.239, 3.489, 9.961], [2.652, 3.336, 2.892], [1.487, 2.817, 5.259], [10.453, 6.456, 6.534], [1.797, 5.18, 6.958], [4.45, 5.58, 3.167], [6.276, 10.832, 9.219], [0.092, 5.482, 8.897], [8.536, 0.144, 7.796], [2.05, 2.126, 7.561], [4.108, 1.405, 9.662], [10.555, 9.988, 10.032], [7.917, 7.632, 6.221], [6.412, 1.517, 0.254], [9.574, 5.654, 2.524], [8.443, 3.262, 1.171], [6.73, 6.855, 2.663], [8.733, 3.723, 9.48], [1.308, 7.625, 7.964], [5.05, 7.442, 0.243], [5.502, 7.384, 7.625], [3.847, 0.231, 3.018], [5.376, 2.852, 2.508], [1.372, 1.05, 3.554], [6.339, 3.305, 8.74], [1.039, 9.991, 1.1], [8.092, 3.031, 3.521], [0.407, 7.666, 2.388], [7.807, 8.664, 8.704], [5.705, 9.534, 6.027], [6.62, 9.303, 1.31], [2.753, 0.143, 5.538]], "Si": [[5.292, 2.529, 6.2], [9.457, 3.098, 10.784], [4.358, 8.558, 1.133], [7.394, 4.491, 9.006], [0.23, 5.511, 10.488], [5.242, 6.927, 3.369], [4.914, 7.982, 6.263], [2.934, 4.835, 10.407], [8.081, 3.295, 5.132], [9.23, 0.636, 6.407], [1.356, 2.702, 3.579], [0.713, 6.206, 7.552], [1.52, 8.781, 2.098], [7.395, 8.267, 2.234], [10.036, 6.955, 1.738], [7.818, 10.221, 8.978], [1.14, 10.037, 10.398], [2.521, 10.885, 3.857]]}}, "structure_relaxed_by_dft": {"cubic_cell_side_angstrom": 10.794, "positions_angstrom": {"Al": [[3.557, 10.434, 9.611], [4.418, 10.658, 6.424], [5.729, 1.616, 9.003], [7.225, 7.001, 7.932], [6.79, 2.357, 1.488], [8.104, 0.256, 3.424], [2.413, 3.69, 6.478], [9.247, 4.111, 2.921], [6.274, 10.613, 0.39], [9.533, 0.004, 0.543], [5.071, 5.967, 10.035], [4.006, 4.104, 2.154], [5.066, 1.264, 3.106], [2.444, 8.511, 7.827], [8.657, 5.848, 5.851], [7.354, 9.038, 5.443], [2.433, 1.975, 9.149], [1.438, 1.242, 6.055]], "O": [[9.284, 0.045, 2.237], [8.335, 10.571, 5.447], [7.982, 10.294, 10.618], [6.576, 0.696, 2.284], [8.928, 2.203, 6.355], [3.737, 5.564, 9.001], [6.603, 3.261, 5.764], [3.531, 10.028, 7.85], [0.0, 0.382, 6.418], [4.056, 3.477, 6.031], [4.483, 9.983, 0.293], [10.486, 4.206, 0.238], [1.915, 9.26, 3.579], [9.74, 1.657, 10.781], [4.66, 8.187, 2.876], [7.391, 9.287, 3.69], [4.095, 4.667, 0.453], [3.314, 7.962, 6.413], [8.76, 8.156, 1.766], [6.72, 5.702, 9.466], [2.246, 8.951, 9.602], [1.84, 0.5, 9.869], [5.326, 6.856, 5.065], [5.174, 1.271, 4.832], [5.247, 1.292, 7.178], [10.689, 3.22, 3.069], [2.898, 8.138, 1.297], [10.031, 6.747, 0.097], [8.579, 4.403, 4.678], [7.859, 5.291, 7.403], [1.67, 5.843, 10.658], [2.132, 3.478, 9.828], [2.585, 3.281, 2.734], [1.471, 2.856, 5.177], [10.304, 6.064, 6.094], [1.816, 5.185, 6.932], [4.445, 5.464, 3.07], [6.202, 10.592, 9.071], [10.673, 5.504, 8.658], [8.596, 0.149, 8.011], [2.073, 2.153, 7.44], [4.051, 1.381, 9.469], [10.349, 9.856, 10.034], [7.837, 7.453, 6.071], [6.36, 1.645, 10.757], [9.419, 5.748, 2.533], [8.278, 3.364, 1.45], [6.771, 6.825, 2.888], [8.482, 3.676, 9.548], [0.973, 7.664, 7.629], [5.015, 7.331, 0.196], [5.532, 7.229, 7.677], [3.719, 0.26, 2.837], [5.307, 2.872, 2.337], [1.298, 1.042, 3.584], [6.2, 3.249, 8.477], [1.127, 9.9, 1.158], [8.066, 2.032, 3.854], [0.487, 7.543, 2.289], [7.856, 8.448, 8.627], [5.607, 9.304, 5.997], [6.322, 9.041, 1.337], [2.819, 0.176, 5.439]], "Si": [[5.246, 2.445, 5.997], [9.292, 3.157, 0.053], [4.522, 8.482, 1.2], [7.313, 4.364, 8.697], [0.125, 5.57, 10.243], [5.212, 6.78, 3.456], [4.869, 7.739, 6.323], [2.843, 4.855, 10.139], [8.054, 2.914, 5.194], [9.22, 0.6, 6.597], [1.315, 2.699, 3.514], [0.576, 6.144, 7.29], [1.624, 8.651, 2.095], [7.299, 8.279, 2.38], [9.885, 7.004, 1.69], [7.748, 9.983, 9.019], [1.1, 9.899, 10.315], [2.481, 10.74, 3.788]]}}, "run_times": ["melt and quench on the learned potential PET-MAD-S 1.6, 6 runs (99 atoms): 3,460 to 7,322 s each on 4 vCPUs (AMD EPYC, Intel Xeon).", "r²SCAN+rVV10 relaxation in VASP, 6 runs (99 atoms): 212 to 810 s each on 16 vCPUs (AMD EPYC, Intel Xeon).", "r²SCAN response to a field in VASP, 4 runs (99 atoms): 563 to 975 s each on 16 vCPUs (AMD EPYC, Intel Xeon).", "r²SCAN+rVV10 force constants in VASP, 4 runs (99 atoms): 363 to 552 s each on 16 vCPUs (AMD EPYC, Intel Xeon).", "r²SCAN+rVV10 elastic constants in VASP, 6 runs (99 atoms): 612 to 950 s each on 16 vCPUs (AMD EPYC, Intel Xeon).", "HSE06 levels in VASP, 4 runs (99 atoms): 80 to 132 s each on 16 vCPUs (AMD EPYC, Intel Xeon).", "r²SCAN optical spectrum in VASP, 4 runs (99 atoms): 340 to 632 s each on 16 vCPUs (AMD EPYC, Intel Xeon)."]}